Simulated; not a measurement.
{"formula": "BaSn3S4", "space_group": "Cmcm", "property": "dielectric response", "method": {"name": "r²SCAN perturbation theory for the field, and r²SCAN+rVV10 finite displacements for the vibrations, at 0 K", "program": "dft", "known_error": "In our tests against measurements, in r²SCAN, electronic permittivities were typically 5% off (81 crystals)."}, "notes": ["The values leave out spin–orbit coupling."], "caution": "Some of these results are doubtful; see the notes after them.", "values": {"static_permittivity": null, "electronic_permittivity": null, "ionic_permittivity": null, "refractive_index": null, "principal_refractive_indices": null, "birefringence": null, "reflectance_below_the_gap": null, "electronic_polarisability_Å3_per_formula_unit": null, "static_permittivity_tensor": null, "electronic_permittivity_tensor": null, "born_charges_e": null, "infrared_active_frequencies_cm-1": null, "permittivity_that_each_adds": null, "other_optical_frequencies_cm-1": null, "highest_polar_longitudinal_frequency_cm-1": null}, "structure": {"cell": {"a": 9.304, "b": 8.167, "c": 11.804}, "sites": [["Ba", "4c", 0, 0.1873, 0.25], ["Sn", "4c", 0, 0.7292, 0.25], ["Sn", "8e", 0.2989, 0, 0], ["S", "8f", 0, 0.2778, 0.5061], ["S", "8g", 0.1969, 0.5101, 0.25]], "relaxed_in": "r²SCAN+rVV10", "starting_structure": "a calculated one from the Open Quantum Materials Database"}, "ground_state": {"method": "r²SCAN+rVV10", "program": "dft", "energy_above_hull_meV_per_atom": 60, "magnetic_order": "none"}, "notes_on_the_results": {"notes": ["The numbers that follow are only as calculated, and are too unsure to count as results. In r²SCAN+rVV10 the least direct gap is only 0.25 eV, under our limit of 0.3 eV, below which the response to a field may not be converged.", "Electronic permittivity ε∞, with the ions held: 7.74 along a, 7.16 along b and 12.54 along c, with a mean of 9.15. Well below the gap and above the vibrations, the mean gives a refractive index of 3.024, and the birefringence is 0.866. The least direct gap is only 0.25 eV in r²SCAN+rVV10, whose gaps are usually too narrow, so the electronic permittivity and the figures that grow with it may be too large. In our tests r²SCAN's ε∞ was 7% above measurement in GaAs, but 29% in Cu₂O, whose band edge has d states.", "Born charges in e, as means over directions: Ba +2.91, Sn1 +2.58 (principal values +1.71, +2.42 and +3.60), Sn2 +3.21 (principal values +1.77, +2.63 and +5.24), S1 −2.68 (principal values −2.93, −2.92 and −2.19), S2 −3.28 (principal values −5.47, −2.69 and −1.67).", "The static permittivity is too unsure to count as a result. A vibration at Γ is imaginary, at 107i cm⁻¹, so in r²SCAN+rVV10 the crystal would distort, unless zero-point motion or heat holds it. The ions' response holds only at a minimum. Moving the atoms along the vibration at 107i cm⁻¹ would lower the space group to Cmc2_1. From the electrons and the real vibrations alone, the static permittivity would be 13.7 along a, 12.4 along b and 24.6 along c, with a mean of 16.9. That leaves out a polar vibration that came out imaginary or at zero, so a real crystal's value may be far higher for a field along that vibration's dipole.", "Optical vibrations at Γ, without the longitudinal shift, run from 107i to 268 cm⁻¹, and number 45. Other imaginary ones lie at 102i, 68i and 60i cm⁻¹. The lowest optical vibration's kinetic energy is 67% S and 33% Sn, and the highest one's 86% S and 13% Sn. With the field that a long polar wave brings, the highest frequency in any direction is 292 cm⁻¹, and that vibration's kinetic energy is 79% S and 19% Sn.", "By site, the lowest vibration's kinetic energy is 66% S2 and 32% Sn2.", "The remaining notes are on the crystal's structure and ground state.", "Another structure of this formula, one from the Materials Project in space group Pm, lies 17 meV per atom below the crystal.", "In r²SCAN+rVV10, a gap as narrow as this crystal's is often half the real one, or less."]}, "run_times": {"this_property": ["r²SCAN+rVV10 finite-difference Γ-point phonons with their ground state (16 atoms, 96 k-points): 2.7 min on 16 vCPUs (AMD EPYC).", "r²SCAN DFPT permittivity and Born charges with their ground state (16 atoms, 96 k-points, 490-point k-mesh for the density and further k-points of its own for the field's response): 5.8 min on 16 vCPUs (AMD EPYC).", "Together these used 2.3 vCPU-hours."]}}